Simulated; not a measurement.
{"material": "amorphous SiO₂/largely crystalline HfO₂ with an oxide layer of 75% Sn and 25% Ca", "family": "dipole layers between amorphous silica and largely crystalline hafnia", "design": {"dopant": "Ca", "codopant": "Sn", "share": 75}, "added_cations_1e14_per_cm2": {"Ca": 1.81, "Sn": 5.44}, "method": "Learned potentials made this structure. NEP89 quenched the two films, and PET-MAD relaxed them, and then, with every mass set to 25 u, melted the middle of the stack at 5000 K, held it at 3200 K for 4.5 ps, cooled it to 1400 K in 9 ps and then to 100 K, and relaxed it. r²SCAN at 500 eV (PAW, Γ point, dipole correction) then relaxed it for up to 12 steps, towards 0.12 eV/Å. Atoms tagged 0 stayed where the potentials put them, and those tagged 2 moved as one body. The undoped stacks' and crystalline oxides' values were calculated beforehand in the DFT code, with the same PAW files. A threshold shift is the vacuum step of a blank, which is the same stack with a layer of HfO₂, less this stack's.", "check_against_measurements": "This method missed its check: for six elements, differences between mean shifts were 0.32 V off, where 0.25 was allowed and predicting no change gives 0.44. That supports a large change's direction, and not its size. The other quantities are unchecked. No measured shift was compared for Ca. No measured shift was compared for Sn.", "limits": "There is no silicon channel, gate metal or fixed charge, and the layer was put at the interface by hand. The potentials have no explicit long-range electrostatics. PET-MAD's energies favour large dipoles more than r²SCAN's do, so it probably exaggerates differences between layers. The slab's free faces can set its gap. The melt's height is fixed by an assumed volume for each oxide, which the added thickness mostly repeats.", "note": "This is one small glass. Its step scatters from glass to glass by 0.6 to 1.2 V, depending on the layer, so only the mean of many is a prediction. A state's shares are as the DFT code divides it among the atoms, and another division would give other shares.", "zero_of_the_shifts": "The blank only adds HfO₂ to HfO₂, which should shift nothing, yet its vacuum step lies 0.26 ± 0.05 V from that of the stack with no layer, for an unknown cause. So the zero of these shifts is unsure by about that much, and those from the blank were mostly more negative than the measured ones. This layer's mean shift is negative from the blank and positive from the stack with no layer, so the calculation doesn't show which way it moves a threshold.", "threshold_shift_of_all_cells_V": {"mean": -0.205, "standard_error": 0.081, "cells": 120, "mean_from_the_stack_with_no_layer": 0.043}, "left_out_of_the_mean_because": "the gap was under 0.2 eV", "r2SCAN": {"vacuum_step_hafnia_less_silica_eV": -2.147, "slab_gap_eV": 0.008, "highest_filled_state_shares": {"Si": 0.04, "O": 0.89, "Hf": 0.0, "Sn": 0.06, "Ca": 0.0}, "lowest_empty_state_shares": {"Si": 0.03, "O": 0.78, "Hf": 0.0, "Sn": 0.18, "Ca": 0.0}, "threshold_shift_V": 0.774, "largest_force_left_eV_per_angstrom": 0.632, "dopants": {"Ca": {"effective_coordination_number": 5.83, "oxygen_bond_angstrom": 2.429, "share_of_its_oxygens_on_Si": 0.62, "share_of_its_oxygens_on_Hf": 0.38}, "Sn": {"effective_coordination_number": 4.43, "oxygen_bond_angstrom": 2.039, "share_of_its_oxygens_on_Si": 0.5, "share_of_its_oxygens_on_Hf": 0.41}}, "Si_O_Si_bridges": 41, "oxygens_on_one_Si": 14, "O_O_bonds": 0}, "structure_from_the_learned_potentials": {"cell_angstrom": [10.5, 10.5, 29.0], "elements": "Si Si Si O Si O Si O O O O Si Si Si Si O O Si O Si Si O O Si O Si O O Si O O Si O Si O Si Si O Si Si Si O O O O O O O O Si O O O O Si O O O O O O O O O O O O O O O O O O Hf Hf O O O O O O O O O Hf O O O O O O O O Hf O O O Hf O Hf O O Hf O Hf Hf Hf O O O Hf O O Hf Hf O O Hf O O Hf Hf O O O Hf Hf O O Hf Hf O Hf O O O O Hf Hf O O Hf O O O O Sn O Sn O Sn O O Sn Sn Ca O Ca O O Sn O O O O O", "tags": "1011110001110111010111011010011010000100011100000101010010010000010101112111121121112221222121112212112211222222221122221121211112112121121212211111111111111111111111", "positions_angstrom": [[4.449, 6.905, 10.331], [4.583, 10.281, 6.077], [5.711, 6.852, 13.075], [9.613, 10.314, 11.973], [6.995, 1.398, 15.035], [8.294, 3.818, 10.042], [7.96, 3.932, 8.462], [3.571, 0.845, 5.319], [2.392, 4.998, 7.581], [3.904, 10.476, 12.372], [5.834, 7.185, 9.492], [8.684, 6.379, 11.886], [2.43, 1.911, 5.836], [3.235, 9.852, 10.931], [4.433, 3.576, 10.075], [3.19, 0.602, 9.867], [4.439, 0.126, 7.68], [1.794, 3.498, 11.544], [9.932, 1.533, 7.335], [9.261, 3.596, 11.307], [8.468, 0.76, 11.256], [4.577, 6.606, 11.945], [4.771, 2.489, 8.857], [0.202, 9.062, 11.775], [4.844, 5.086, 9.886], [3.667, 1.329, 8.481], [2.969, 6.604, 9.727], [2.744, 3.464, 5.407], [8.448, 7.494, 6.633], [9.885, 7.394, 12.446], [4.124, 8.613, 10.517], [3.612, 7.319, 6.364], [5.129, 2.969, 11.428], [7.721, 10.218, 5.895], [0.664, 5.128, 5.715], [2.115, 6.365, 8.412], [6.062, 6.389, 8.102], [8.91, 2.189, 12.062], [2.249, 4.91, 5.956], [8.604, 1.15, 8.189], [9.87, 1.815, 5.731], [2.805, 3.465, 10.286], [10.265, 8.584, 10.246], [8.758, 6.526, 10.264], [9.361, 3.34, 5.394], [0.924, 1.578, 5.266], [7.606, 2.42, 8.004], [9.434, 7.773, 7.911], [8.337, 8.736, 5.593], [9.901, 7.301, 9.37], [4.711, 6.505, 7.242], [2.054, 2.157, 12.464], [7.852, 10.403, 7.508], [6.972, 0.378, 11.469], [9.651, 4.77, 6.137], [9.295, 4.494, 7.71], [0.617, 6.3, 9.028], [6.132, 10.405, 5.55], [3.072, 6.178, 5.307], [9.092, 4.856, 12.318], [4.128, 8.732, 5.777], [7.008, 7.414, 7.327], [8.808, 6.131, 5.803], [6.715, 4.896, 8.092], [2.352, 7.602, 7.373], [0.2, 8.882, 16.114], [8.712, 0.802, 5.152], [7.66, 2.898, 14.783], [2.51, 1.845, 7.463], [8.995, 0.921, 9.717], [7.202, 6.556, 12.493], [2.003, 4.836, 12.465], [8.666, 1.665, 23.775], [3.328, 6.988, 19.547], [8.588, 10.224, 19.703], [1.698, 3.352, 17.826], [9.365, 10.117, 17.873], [8.636, 3.416, 21.82], [2.195, 5.307, 19.235], [9.897, 5.109, 20.254], [0.981, 8.651, 23.848], [4.605, 8.67, 20.204], [6.773, 0.223, 19.138], [2.105, 8.661, 19.774], [4.79, 5.153, 22.305], [8.669, 8.657, 23.784], [8.633, 10.404, 21.828], [5.032, 6.887, 18.288], [5.91, 3.406, 22.008], [3.42, 1.658, 23.787], [8.639, 6.915, 21.819], [1.892, 1.802, 19.815], [0.666, 6.909, 22.019], [3.04, 3.471, 19.558], [3.19, 4.898, 16.07], [9.406, 3.248, 18.056], [3.422, 8.648, 23.775], [7.38, 6.906, 23.401], [1.767, 6.581, 14.818], [10.046, 5.161, 22.306], [4.422, 1.676, 20.138], [5.082, 5.816, 14.215], [7.374, 3.411, 23.401], [3.387, 6.887, 21.827], [8.937, 6.871, 19.69], [2.97, 0.035, 19.673], [10.046, 8.656, 22.318], [3.38, 10.41, 21.83], [3.381, 3.397, 21.821], [3.42, 5.144, 23.781], [10.046, 1.659, 22.313], [0.979, 1.659, 23.843], [0.976, 5.159, 23.839], [7.377, 10.408, 23.409], [5.812, 8.854, 18.482], [10.038, 6.985, 18.09], [0.658, 3.409, 22.022], [2.131, 10.404, 23.418], [6.23, 8.654, 23.832], [0.659, 10.406, 22.035], [8.57, 3.583, 19.783], [5.916, 4.987, 18.535], [6.225, 5.157, 23.83], [10.388, 5.011, 15.983], [8.666, 5.165, 23.772], [1.574, 5.362, 17.071], [5.559, 1.631, 18.377], [5.762, 8.345, 13.65], [6.757, 3.042, 19.231], [2.129, 6.9, 23.412], [0.756, 8.619, 18.112], [2.227, 7.274, 17.681], [4.789, 1.658, 22.311], [9.959, 8.702, 20.165], [6.227, 1.664, 23.834], [9.55, 1.599, 20.018], [6.726, 8.975, 16.753], [4.798, 8.652, 22.308], [0.463, 1.81, 17.972], [5.905, 10.408, 22.024], [7.512, 8.334, 19.447], [2.13, 3.405, 23.41], [5.912, 6.903, 22.01], [4.565, 5.097, 20.177], [0.315, 3.498, 10.899], [7.485, 5.438, 19.632], [8.583, 9.189, 16.14], [8.714, 7.603, 14.969], [3.1, 5.192, 14.059], [7.141, 4.658, 16.92], [4.154, 1.927, 12.73], [4.361, 10.403, 18.165], [8.212, 0.31, 14.971], [8.924, 3.72, 16.163], [0.13, 7.601, 14.46], [10.404, 0.973, 13.861], [4.507, 3.45, 18.055], [5.434, 3.939, 15.575], [1.531, 0.054, 18.08], [0.65, 9.228, 13.435], [4.5, 9.648, 14.394], [5.725, 1.062, 14.042], [6.27, 1.628, 16.493], [10.309, 2.042, 16.037], [1.717, 9.485, 11.286], [3.926, 3.279, 14.138]]}, "structure_after_r2SCAN": {"cell_angstrom": [10.5, 10.5, 29.0], "elements": "Si Si Si O Si O Si O O O O Si Si Si Si O O Si O Si Si O O Si O Si O O Si O O Si O Si O Si Si O Si Si Si O O O O O O O O Si O O O O Si O O O O O O O O O O O O O O O O O O Hf Hf O O O O O O O O O Hf O O O O O O O O Hf O O O Hf O Hf O O Hf O Hf Hf Hf O O O Hf O O Hf Hf O O Hf O O Hf Hf O O O Hf Hf O O Hf Hf O Hf O O O O Hf Hf O O Hf O O O O Sn O Sn O Sn O O Sn Sn Ca O Ca O O Sn O O O O O", "tags": "1011110001110111010111011010011010000100011100000101010010010000010101112111121121112221222121112212112211222222221122221121211112112121121212211111111111111111111111", "positions_angstrom": [[4.424, 7.352, 10.274], [4.583, 10.281, 6.077], [5.713, 6.987, 12.964], [9.584, 10.317, 11.999], [7.196, 1.663, 14.87], [8.274, 3.826, 10.045], [7.96, 3.932, 8.462], [3.571, 0.845, 5.319], [2.392, 4.998, 7.581], [3.87, 10.61, 12.416], [5.811, 7.272, 9.466], [8.67, 6.392, 11.858], [2.43, 1.911, 5.836], [3.145, 10.094, 10.992], [4.443, 3.562, 10.033], [3.102, 0.804, 9.906], [4.439, 0.126, 7.68], [1.793, 3.651, 11.519], [9.932, 1.533, 7.335], [9.274, 3.65, 11.289], [8.514, 0.807, 11.271], [4.583, 6.89, 11.816], [4.771, 2.489, 8.857], [0.182, 9.086, 11.801], [4.948, 5.0, 9.603], [3.667, 1.329, 8.481], [3.121, 6.61, 9.668], [2.744, 3.464, 5.407], [8.448, 7.494, 6.633], [9.83, 7.383, 12.48], [4.039, 8.934, 10.362], [3.612, 7.319, 6.364], [5.101, 3.064, 11.439], [7.721, 10.218, 5.895], [0.664, 5.128, 5.715], [2.115, 6.365, 8.412], [6.062, 6.389, 8.102], [9.008, 2.221, 12.031], [2.249, 4.91, 5.956], [8.604, 1.15, 8.189], [9.87, 1.815, 5.731], [2.832, 3.656, 10.28], [10.276, 8.572, 10.282], [8.766, 6.518, 10.237], [9.361, 3.34, 5.394], [0.924, 1.578, 5.266], [7.606, 2.42, 8.004], [9.434, 7.773, 7.911], [8.337, 8.736, 5.593], [9.908, 7.317, 9.372], [4.711, 6.505, 7.242], [2.033, 2.29, 12.414], [7.852, 10.403, 7.508], [6.979, 0.505, 11.484], [9.651, 4.77, 6.137], [9.295, 4.494, 7.71], [0.666, 6.336, 9.105], [6.132, 10.405, 5.55], [3.072, 6.178, 5.307], [9.04, 4.872, 12.325], [4.128, 8.732, 5.777], [7.008, 7.414, 7.327], [8.808, 6.131, 5.803], [6.715, 4.896, 8.092], [2.352, 7.602, 7.373], [0.21, 9.052, 16.006], [8.712, 0.802, 5.152], [7.758, 3.16, 14.528], [2.51, 1.845, 7.463], [8.976, 0.9, 9.72], [7.176, 6.602, 12.41], [2.001, 4.968, 12.461], [8.812, 1.953, 23.514], [3.511, 7.268, 19.316], [8.733, 10.533, 19.437], [1.732, 3.698, 17.651], [9.422, 10.609, 17.579], [8.782, 3.704, 21.56], [2.337, 5.625, 19.037], [10.054, 5.37, 19.994], [1.128, 8.939, 23.588], [4.816, 8.954, 19.924], [6.872, 0.446, 18.983], [2.289, 8.958, 19.588], [4.937, 5.441, 22.044], [8.816, 8.946, 23.524], [8.78, 10.693, 21.568], [5.218, 7.175, 18.029], [6.057, 3.695, 21.748], [3.567, 1.946, 23.526], [8.785, 7.204, 21.559], [2.024, 2.086, 19.549], [0.812, 7.198, 21.759], [3.165, 3.772, 19.306], [3.294, 5.153, 16.027], [9.471, 3.507, 17.774], [3.568, 8.937, 23.514], [7.526, 7.195, 23.141], [1.812, 6.754, 14.798], [10.192, 5.45, 22.046], [4.548, 1.957, 19.896], [5.057, 5.943, 14.047], [7.521, 3.699, 23.14], [3.533, 7.175, 21.566], [9.139, 7.126, 19.423], [3.107, 0.344, 19.43], [10.192, 8.944, 22.057], [3.527, 10.698, 21.57], [3.528, 3.686, 21.561], [3.566, 5.432, 23.52], [10.193, 1.947, 22.053], [1.126, 1.948, 23.583], [1.123, 5.447, 23.578], [7.524, 10.697, 23.148], [5.935, 9.134, 18.22], [10.383, 7.119, 17.913], [0.805, 3.697, 21.762], [2.277, 10.693, 23.158], [6.377, 8.942, 23.572], [0.806, 10.694, 21.774], [8.711, 3.876, 19.532], [6.064, 5.264, 18.287], [6.371, 5.446, 23.57], [10.387, 5.413, 15.705], [8.813, 5.454, 23.511], [1.626, 5.715, 16.94], [5.72, 1.918, 18.193], [5.891, 8.471, 13.561], [6.881, 3.339, 19.048], [2.276, 7.189, 23.151], [0.964, 8.878, 17.932], [2.451, 7.604, 17.479], [4.936, 1.946, 22.05], [10.101, 8.998, 19.86], [6.374, 1.952, 23.573], [9.714, 1.887, 19.738], [6.573, 9.485, 16.271], [4.944, 8.941, 22.048], [0.555, 2.094, 17.742], [6.052, 10.696, 21.764], [7.787, 8.588, 18.798], [2.276, 3.693, 23.149], [6.058, 7.191, 21.75], [4.712, 5.393, 19.91], [0.324, 3.658, 10.857], [7.665, 5.74, 19.328], [8.635, 9.493, 16.007], [8.624, 7.802, 15.016], [3.086, 5.33, 14.049], [7.242, 4.908, 16.659], [4.104, 2.035, 12.744], [4.491, 10.706, 17.906], [8.397, 0.571, 14.769], [9.027, 4.0, 15.889], [0.044, 7.587, 14.49], [10.642, 1.068, 13.756], [4.648, 3.698, 17.814], [5.527, 4.114, 15.409], [1.643, 0.323, 17.835], [0.645, 9.181, 13.422], [5.047, 9.828, 14.662], [5.885, 1.19, 13.949], [6.516, 1.904, 16.337], [10.455, 2.37, 15.771], [1.657, 9.648, 11.292], [3.886, 3.374, 14.143]]}, "run_times": ["melt and quench of 2 cells with the learned potential PET-MAD, 64 runs (166 atoms): 2,030 to 5,473 s each on 4 vCPUs (AMD EPYC, Intel Xeon).", "r²SCAN relaxation, 126 runs (166 atoms): 122 to 878 s each on 16 vCPUs (AMD EPYC, Intel Xeon).", "HSE06 single point, 4 runs (166 atoms): 543 to 712 s each on 16 vCPUs (AMD EPYC, Intel Xeon)."]}